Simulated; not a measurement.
{"property": "capture of carriers at a defect's level", "host": "monoclinic HfO₂", "formula": "HfO2", "space_group": "P2_1/c", "defect": "N on a site of O next to Sr on a site of Hf", "symbol": "N_O–Sr_Hf", "level": "(+2/+1)", "lies_on": "site 2 of O's 2 kinds (3 Hf at a mean 2.08 Å in the crystal)", "method": "Every value is calculated by DFT, and not measured, in our plane-wave PAW DFT code. Each is under its method's name: the screened hybrid HSE06; DD-r²SCAN, which is r²SCAN with a share of 1/ε∞ = 0.22 of unscreened exact exchange; the middle-range hybrid HISS; or plain r²SCAN, whose gap is too narrow. The cell has 144 sites, on r²SCAN's lattice, with one mean-value k-point and smooth cutoffs centred on 510 eV (HSE06 and HISS) and 540 eV (DD-r²SCAN and r²SCAN). Each charge's start came from a search of many sites, shapes and spins in r²SCAN and HSE06, on an earlier build. HSE06 relaxed those starts. To find two states that a downhill path joins, one charge's structure is then given the other charge and relaxed. Each method relaxed both states at those spins, and followed each along the line through the minima, with closed shells kept unpolarised. Lower electronic states were searched for at both minima's structures, and not at the other points. The points take a looser SCF tolerance than the default, which moved a test's energy by under 0.2 meV. Where the carrier leaves its orbital on the defect, the difference of the two curves is extended as a straight line. Levels have Kumagai and Oba's correction (Phys. Rev. B 89, 195205), and count from that method's own band edges. The ions beyond the cell are added, as a second vibration that a point charge displaces, to the relaxation energies, Huang–Rhys factors, light, barriers and cross-sections. Cross-sections follow Alkauskas, Yan and Van de Walle (Phys. Rev. B 90, 075202), on each method's anharmonic curves. All take HSE06's electron–phonon coupling with the bands within 26 meV of the edge, uncorrected for the cell's charge, and a point charge's Sommerfeld factor at HSE06's harmonic mean mass. That analysis is by our own code. There is no spin–orbit coupling, dispersion term, vibrational entropy or narrowing of the gap by vibrations.", "lab_check": {"result": "This kind missed most of the marks that were set before it was compared with measurements. Only its levels passed. The figures are HSE06's, mostly for Si, Ge and GaN, and no gate oxide or silicon nitride was checked.", "levels": "Passed in HSE06 and DD-r²SCAN, and missed in the other two. 55 of 57 were found, and missed by 0.13 eV on average (10% of the gap), and by up to 0.67. DD-r²SCAN's missed by 0.13, HISS's by 0.18 and r²SCAN's by 0.28. Differences within a host missed by 0.14 eV, which is 90% of their mean size, though those over 0.2 eV had the right sign in 93% of pairs. The only three in oxides (Ga₂O₃ and ZnO) were all about 0.4 eV too shallow (34 to 71% of their depth). HSE06's gaps of GaN and AlN are 8% too narrow, and the other hybrids' 5 to 16% too wide. Oxides' gaps may be further off.", "relaxation_energies": "Missed. 20 were too large by 0.17 eV on average (53% of the measured mean), as an offset and not a factor, and the other hybrids' were larger still. In GaN about 0.07 eV of that comes from how the measured ones are defined. Changes within a host were good to 28%, and those over 0.1 eV had the right sign in 96% of pairs. Ten phonon energies were 37% too low, largely as they leave out the ions beyond the cell.", "light": "Missed. All 16 energies were too low, by 0.45 eV on average (17%; DD-r²SCAN's missed by 12% and HISS's by 11%) and by up to 1.3 in ZnO, though changes over 0.2 eV within a host all had the right sign. Ten widths in GaN were within 11% on average, but their order was unreliable.", "cross_sections": "Missed badly. 30 of 44 got a value. The 16 that release under three times their relaxation energy were off by a median factor of 10, and by up to 10⁵. The other 14 were off by a median factor of about 6,000, and by up to 10¹⁰ or more, nearly all too low, as were all 7 at attractive centres.", "barriers": "Missed. The cross-sections' own had a value for only 11, which missed by 0.02 eV on average, or as much as their size. Of the 16 classical barriers on the curves, 8 were under 0.1 eV, and the rest were 0.12 to 2.3 eV. So a high barrier or a small cross-section here doesn't show that the real capture is slow."}, "known_error": "A random sample, of 69 levels of 25 defects, was repeated in HSE06 in a cell about twice as large, at one k-point. In gaps over 2 eV the levels moved by 0.3% of the gap on average, the relaxation energies by 1.5% of their mean and the barriers by 5% of theirs. In narrower gaps those were 1.3%, 7% and 27%, the last mostly in a few cases. Cross-sections typically moved under twofold, but at worst by over 10⁵ (in Ge). By the later, fuller set of those repeats, about one in nine distances between the minima, and one in seven Huang–Rhys factors, moved by 10% or more. Searching 26 crossings in all coordinates changed their barriers by about 20% of their mean, and lowered 5 by over 0.1 eV. In a small cell, VASP's HSE06 repeated 172 sums of the two relaxation energies to 0.3% of their mean in the wider gaps, and to 0.5% in the narrower. In one more it ended in another electronic state, and was 55% higher. A barrier that rests on an extended curve is rough. Searching 61 defects again, with three times the random moves, found a lower state at 7 of their 183 stable charges (4%).", "definitions": "Q is the mass-weighted distance along the straight line from the higher charge's minimum (x = 0) to the lower's (x = 1). A charge's relaxation energy is its energy at the other's structure above its own minimum. Its phonon energy is from the cell's curvature along Q about that minimum, and its Huang–Rhys factor counts the phonons in its relaxation. A barrier on the curves is the least classical energy at which the two states meet, with the carrier at its band's edge. Tunnelling or a crossing off the line can make a real activation energy far lower, and a repulsive centre's field adds to it. Marcus's is (released − λ)²/4λ, for the mean relaxation energy λ, where the two are within twofold. A capture is inverted if it releases more than the final charge's relaxation energy. Light's energies are vertical ones, between the level and that band's edge. They're given where they lie in the gap and both charges keep the carrier on the defect, and don't show that it glows. A width is at half height, for a Gaussian. It takes one vibration along the line for all those in the cell, and so is narrower than they would give wherever soft and stiff ones both take part. A cross-section is for direct capture by many phonons alone, into one final structure, and is the coefficient over √(3kT/m), with the density-of-states mass. It leaves out capture through excited or hydrogen-like states, other vibrations, Auger capture and light, so a real one can be far larger. The carrier is taken to be in its band, though many oxides trap holes by themselves. A host's atom between the sites, with an empty site beside it, has sometimes just swung aside by about 1 Å, with its bonds whole. A small v is a vacancy.", "notes_with_values_in_HSE06_unless_they_name_another_method": ["In this host HSE06 traps a hole with no defect, about 0.11 eV from its band's edge. So a defect binds one only by as much as its level is deeper than that.", "Some of these results are doubtful; see the notes after them."], "band_gap_eV": {"HSE06": 5.72, "DD-r²SCAN": 6.58, "HISS": 6.58, "r²SCAN": 4.59}, "level_above_valence_band_eV": {"HSE06": 1.97, "DD-r²SCAN": 2.43, "HISS": 2.56, "r²SCAN": 1.15}, "distance_between_the_minima_u½Å": {"HSE06": 3.6, "DD-r²SCAN": 3.58, "HISS": 3.61, "r²SCAN": 3.52}, "longest_move_of_an_atom_Å": {"HSE06": 0.31, "DD-r²SCAN": 0.31, "HISS": 0.31, "r²SCAN": 0.31}, "part_of_each_relaxation_energy_from_ions_beyond_the_cell_eV": 0.28, "states": [{"charge": 2, "net_spin_μB": 1, "structure_in_HSE06": "One N lies between the sites, with 2 O at 1.33 to 1.35 Å and 2 Hf at 2.40 to 2.61 Å. One Sr lies on a 7-fold site of Hf, with 7 O at 2.26 to 3.03 Å. A 3-fold site of O is empty, 2.13 Å from the N and 1.84 Å from the Sr. Those two atoms are 3.35 Å apart.", "relaxation_is_a_rough_one_from_an_extended_curve_in": "r²SCAN", "relaxation_energy_eV": {"HSE06": 1.77, "DD-r²SCAN": 1.85, "HISS": 1.93, "r²SCAN": 1.59}, "phonon_energy_meV": {"HSE06": 28, "DD-r²SCAN": 29, "HISS": 29, "r²SCAN": 28}, "Huang_Rhys_factor": {"HSE06": 56.0, "DD-r²SCAN": 57.0, "HISS": 59.0, "r²SCAN": 50.0}}, {"charge": 1, "net_spin_μB": 0, "structure_in_HSE06": "One N lies between the sites, with 2 O at 1.45 Å, 2 Hf at 2.21 to 2.48 Å and 1 Sr at 3.15 Å. One Sr lies on a 7-fold site of Hf, with 7 O at 2.27 to 3.00 Å and 1 N at 3.15 Å. A 3-fold site of O is empty, 2.12 Å from the N and 1.82 Å from the Sr. Those two atoms are 3.15 Å apart.", "relaxation_energy_eV": {"HSE06": 1.82, "DD-r²SCAN": 1.87, "HISS": 1.9, "r²SCAN": 1.73}, "phonon_energy_meV": {"HSE06": 41, "DD-r²SCAN": 41, "HISS": 42, "r²SCAN": 39}, "Huang_Rhys_factor": {"HSE06": 41.0, "DD-r²SCAN": 42.0, "HISS": 42.0, "r²SCAN": 40.0}}], "electron_capture": {"reaction": "N_O–Sr_Hf(+2) + e⁻ → N_O–Sr_Hf(+1)", "centre": "attractive", "energy_released_eV": {"HSE06": 3.75, "DD-r²SCAN": 4.15, "HISS": 4.02, "r²SCAN": 3.43}, "barrier_on_the_curves_eV": {"HSE06": "not found, as the level stops moving", "DD-r²SCAN": "not found, as the level stops moving", "HISS": "not found, as the level stops moving", "r²SCAN": "not found, as the level stops moving"}, "Marcus's_barrier_eV": {"HSE06": 0.54, "DD-r²SCAN": 0.71, "HISS": 0.58, "r²SCAN": 0.48}, "emitted_light_eV": {"HSE06": 1.93, "DD-r²SCAN": 2.28, "HISS": 2.12, "r²SCAN": 1.71}, "its_width_at_0_K_eV": {"HSE06": 0.51, "DD-r²SCAN": 0.52, "HISS": 0.52, "r²SCAN": 0.52}, "absorbed_light_that_frees_the_carrier_eV": {"HSE06": 5.52, "DD-r²SCAN": 6.0, "HISS": 5.95}, "no_cross_section": "The curves give none."}, "hole_capture": {"reaction": "N_O–Sr_Hf(+1) + h⁺ → N_O–Sr_Hf(+2)", "centre": "repulsive", "energy_released_eV": {"HSE06": 1.97, "DD-r²SCAN": 2.43, "HISS": 2.56, "r²SCAN": 1.15}, "barrier_rests_on_an_extended_curve_in": "HSE06, DD-r²SCAN and r²SCAN", "barrier_on_the_curves_eV": {"HSE06": 0.01, "DD-r²SCAN": 0.06, "HISS": 0.07, "r²SCAN": 0.04}, "Marcus's_barrier_eV": {"HSE06": 0.0, "DD-r²SCAN": 0.04, "HISS": 0.05, "r²SCAN": 0.04}, "emitted_light_eV": {"HSE06": 0.2, "DD-r²SCAN": 0.58, "HISS": 0.62}, "absorbed_light_that_frees_the_carrier_eV": {"HSE06": 3.79, "DD-r²SCAN": 4.3, "HISS": 4.46, "r²SCAN": 2.88}, "no_cross_section": "No usable electron–phonon coupling was obtained."}, "agreement_between_methods": {"the_level_lies": {"in the gap's lower half": "HSE06, DD-r²SCAN, HISS and r²SCAN"}, "the_electron's_capture_is": {"inverted": "HSE06, DD-r²SCAN, HISS and r²SCAN"}, "the_hole's_capture_is": {"inverted": "HSE06, DD-r²SCAN and HISS", "not inverted": "r²SCAN"}, "range_of_λ_among_the_hybrids_as_percent_of_its_mean": 7}, "atoms_in_HSE06": {"orbital_that_takes_the_carrier": "By Löwdin's projections at x = 0.5 and one k-point, which can make like atoms differ, it has 54% on N1 (mostly p), 15% on O1 (mostly p), 11% on O2 (mostly p) and 5% on Hf3 (mostly d), and 1% on the half of the atoms that is furthest from the defect.", "bonds_and_near_distances_that_change_most_Å_from_+2_to_+1": ["Hf3–N1 2.610 → 2.213", "Hf6–O1 2.579 → 2.366", "N1–Sr1 3.353 → 3.153", "Hf5–N1 3.225 → 3.074", "Hf4–O2 2.328 → 2.187", "O1–N1 1.329 → 1.454"], "columns": "atom | place at x = 0, in Å from the defect's middle | move to x = 1, in Å | moments at x = 0 and 1, in μB | Bader charges likewise", "nearest_atoms": ["N1 | -0.40 -1.48 -0.88 | 0.30 0.04 0.06 | 0.56 0.00 | 0.18 -0.23", "Sr1 | 0.99 1.19 0.60 | 0.00 -0.03 -0.01 | 0.01 0.00 | 1.60 1.60", "O1 | -0.19 -0.67 -1.91 | -0.09 -0.05 -0.15 | 0.19 0.00 | -0.85 -0.98", "O2 | 0.14 -2.69 -1.19 | -0.04 -0.14 -0.03 | 0.12 0.00 | -0.88 -0.95", "O3 | -2.63 -0.12 -0.54 | 0.00 -0.01 -0.02 | 0.00 0.00 | -1.43 -1.43", "Hf1 | -1.84 -1.41 1.04 | 0.04 -0.01 -0.05 | 0.01 0.00 | 2.74 2.74", "O4 | -0.12 3.02 1.30 | 0.01 -0.01 0.00 | 0.00 0.00 | -1.35 -1.35", "O5 | 1.95 -0.27 2.09 | 0.01 -0.01 0.00 | 0.00 0.00 | -1.39 -1.39", "O6 | -0.84 -0.30 2.50 | 0.02 0.00 -0.02 | 0.00 0.00 | -1.39 -1.40", "O7 | 0.30 1.93 -1.58 | 0.01 -0.01 0.00 | 0.00 0.00 | -1.34 -1.35", "Hf2 | -1.48 1.19 -1.77 | 0.02 -0.05 -0.03 | 0.01 0.00 | 2.69 2.70", "O8 | 2.40 -0.31 -0.71 | 0.07 0.05 0.00 | 0.00 0.00 | -1.39 -1.38", "O9 | -0.10 -2.45 1.39 | -0.01 -0.04 0.02 | 0.01 0.00 | -1.35 -1.34", "O10 | 2.76 2.55 -0.53 | 0.01 0.01 0.00 | 0.00 0.00 | -1.40 -1.40", "Hf3 | 1.88 -1.65 -2.14 | -0.14 0.06 0.10 | 0.01 0.00 | 2.73 2.72", "Hf4 | -1.45 -4.31 -1.65 | 0.01 0.01 0.00 | 0.02 0.00 | 2.75 2.76", "Hf5 | 1.16 -3.87 0.64 | -0.01 0.01 -0.02 | 0.01 0.00 | 2.77 2.77", "Hf6 | -0.93 -1.29 -4.30 | 0.01 0.00 0.04 | 0.01 0.00 | 2.77 2.77"]}, "curves_in_HSE06": {"columns": "x | Q in u½Å | the cell's energy in eV above its own minimum, of N_O–Sr_Hf(+2) | of N_O–Sr_Hf(+1). Brackets mark a point that the curve leaves out, as one charge's electrons are changing their state there or before it, and a dash one that wasn't obtained.", "points": ["-1.32 | -4.74 | 2.623 | (4.776)", "-1.01 | -3.64 | 1.436 | (3.699)", "-0.69 | -2.50 | 0.629 | 2.889", "-0.33 | -1.19 | 0.134 | 2.172", "0.00 | 0.00 | 0.000 | 1.533", "0.25 | 0.90 | 0.078 | 1.015", "0.50 | 1.80 | 0.329 | 0.519", "0.75 | 2.70 | 0.787 | 0.146", "1.00 | 3.60 | 1.481 | 0.000", "1.25 | 4.50 | (2.326) | 0.177", "1.46 | 5.24 | – | 0.619", "1.67 | 6.02 | – | 1.416", "1.89 | 6.81 | – | 2.615"]}, "host_crystal": {"primitive_cell_Å": ["5.1136 0.0000 -0.0068", "0.0000 5.1816 0.0000", "-0.8647 0.0000 5.2237"], "supercell_matrix": [[-1, 2, -1], [1, 2, 1], [2, -1, -1]], "nearest_image_Å": 12.4, "means_over_directions_in_r²SCAN": {"optical_permittivity": 4.55, "static_permittivity": 17.6, "mean_longitudinal_optical_phonon_meV": 83}, "masses_of_one_band_and_valley_in_HSE06": {"electron": {"density_of_states": 1.6, "harmonic_mean": 1.3}, "hole": {"density_of_states": 3.1, "harmonic_mean": 2.7}}}, "notes_on_the_results": {"notes_with_values_in_HSE06_unless_they_name_another_method": ["This N_O–Sr_Hf(+2) lies 0.11 eV above the lowest that was found at that charge, and so is metastable. The level between the two charges' lowest states is at 2.08 eV from the valence band's edge.", "In N_O–Sr_Hf(+2), N has left its site.", "In N_O–Sr_Hf(+1), N has left its site.", "N_O–Sr_Hf(+1) is never the lowest charge if another defect of the same atoms counts at 0 (a negative U), by at least 0.15 eV: +2 and 0 are equal at 1.93 eV from the valence band's edge.", "In HSE06, DD-r²SCAN, HISS and r²SCAN the level stops moving along the line before it reaches the conduction band. An excited state, which an extended curve may follow, or other motions could still take it there, so this doesn't show that electrons are captured slowly."]}, "run_times": ["HSE06 relaxation and search for lower electronic states in our DFT code, 4 runs (144 atoms): 30 to 56 s each on one H100.", "HSE06 in our DFT code: both charges' relaxations, the points of both curves, and the searches for lower electronic states (144 atoms): 224 s on one H100.", "HSE06 relaxation of the perfect supercell, and band edges in the primitive cell, in our DFT code (144 atoms): 19 s on one H200.", "HSE06 electron–phonon couplings with the band edges in our DFT code (144 atoms): 152 s on one H100.", "DD-r²SCAN in our DFT code: both charges' relaxations, the points of both curves, and the searches for lower electronic states (144 atoms): 275 s on one H100.", "DD-r²SCAN relaxation of the perfect supercell, and band edges in the primitive cell, in our DFT code (144 atoms): 17 s on one H200.", "HISS in our DFT code: both charges' relaxations, the points of both curves, and the searches for lower electronic states (144 atoms): 321 s on one H100.", "HISS relaxation of the perfect supercell, and band edges in the primitive cell, in our DFT code (144 atoms): 49 s on one H200.", "r²SCAN in our DFT code: both charges' relaxations, the points of both curves, and the searches for lower electronic states (144 atoms): 1,222 s on 32 vCPUs (AMD EPYC 9755).", "r²SCAN relaxation of the perfect supercell, and band edges in the primitive cell, in our DFT code (144 atoms): 20 s on 32 vCPUs (AMD EPYC)."]}